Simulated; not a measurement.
{"formula": "KBe2GaF8", "space_group": "C2/m", "property": "effective masses", "method": {"name": "r²SCAN without spin–orbit coupling or phonons, as the bare bands' conductivity masses, averaged over each edge's carriers at 300 K", "program": "The DFT code and BoltzTraP2 26.3.1", "known_error": "We have no test on bands as narrow as its holes', whose masses depend strongly on the functional, and whose real carriers often hop as small polarons, while in our tests the electrons' masses of 12 semiconductors were 8% off HSE06's."}, "notes": ["A carrier's mass is the harmonic mean over directions.", "The distance to the next band is the least at one k-point, among the states within 0.1 eV of the edge.", "Coordinates of k are in the reciprocal axes of the conventional cell.", "The remaining notes are on the crystal's structure and ground state.", "The gap of a halide in r²SCAN is typically 25 to 35% too narrow, by our tests."], "values": {"electron_mass_mₑ": 0.76, "electron_masses_by_direction_mₑ": {"along b": 0.67, "normal to the bc plane": 0.74, "along c": 0.91}, "electron_density_of_states_mass_mₑ": 0.75, "effective_density_of_conduction_states_at_300_K_per_cm3": 1.6e+19, "conduction_bottom_at": "Γ", "distance_to_the_next_conduction_band_eV": 2.49, "hole_mass_mₑ": 12, "hole_masses_by_direction_mₑ": {"at 11° from [10−1]": 7.2, "along b": 12, "at 9° from [101]": 27}, "hole_density_of_states_mass_mₑ": 17, "effective_density_of_valence_states_at_300_K_per_cm3": 1.8e+21, "valence_top_at": "zone-boundary point k = (1, 0, 0)", "distance_to_the_next_valence_band_eV": 0.0}, "structure": {"cell": {"a": 7.966, "b": 5.179, "c": 7.714, "beta": 94.73}, "sites": [["K", "2a", 0, 0, 0], ["Be", "4i", 0.3716, 0, 0.7045], ["Ga", "2c", 0, 0, 0.5], ["F", "4i", 0.2337, 0, 0.5471], ["F", "4i", 0.3119, 0, 0.8804], ["F", "8j", 0.0158, 0.2537, 0.3249]], "relaxed_in": "r²SCAN", "starting_structure": "a calculated one from the Alexandria database"}, "ground_state": {"method": "r²SCAN", "program": "dft", "energy_above_hull_meV_per_atom": 17, "magnetic_order": "none"}, "run_times": {"this_property": ["r²SCAN single point with band energies, 5 runs (12 atoms, 64 k-points): from 4 s to 18 s (both of those: bands at 320 k-points) on 16 vCPUs, summing to 52 s.", "BoltzTraP2, band interpolation and Boltzmann transport (12 atoms, 5 bands, 531 irreducible k-points): 8 s on 4 vCPUs (AMD EPYC).", "Together these used 14 vCPU-minutes."]}}